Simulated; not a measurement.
{"material": "Pm-3m Ti₃AlN(100) on Fd-3m TiW(100) [bcc (100)]", "family": "joints between two conductors", "design": {"substrate": "TiW", "film": "Ti3AlN", "fit": 1}, "method": "One abrupt interface between two stoichiometric slabs in vacuum, at 0 K, with the film strained to the substrate. Indices are on the axes of each space group's standard setting. Each crystal was relaxed beforehand in r²SCAN+rVV10 in VASP. The learned potential PET-MAD ranked its faces and endings, and with D3 chose the arrangement, and but for magnetic metals and some other magnets set the film's thinning and inner displacements and each slab's far face, which DFT holds as they are. r²SCAN+rVV10 in our DFT code (PAW, 480 eV, dipole correction) relaxed up to 6 Å on each side of the interface, and the same atoms of each slab alone, for up to three pairs of endings. The values are those of the pair with the highest work of separation less the cost of its two cuts, which is the potential's less what the bare slabs gain in DFT.", "check_against_measurements": {"summary": "The works were compared with published values for 30 pairs. The 6 pairs of solid elements, whose values rest on estimated surface energies, were 0.27 J/m² off (root mean square), but the 24 of a metal on a carbide, nitride or boride, mostly measured as liquid drops and then raised by 28% (the median by which the solid metals' calculated surface energies exceed their liquids' measured surface tensions), were 1.3 J/m² too high on average, and their differences hardly beat predicting none (1.15 against 1.26 J/m²). The work functions of 41 faces, nearly all of elements, were 0.31 eV off, and 0.11 eV too low on average. Works between other compounds, and the distance, are unchecked. About a fifth of the library was added after this comparison: most of its magnets, ordered alloys and semimetals, every crystal of over 24 atoms, and those with Pr, Nd or a noble gas.", "properties": {"work of separation": {"bar": "missed, with an error in a change of 1.18 J/m², against a bar of 0.45 and 1.44 for predicting no change", "least_change_taken_as_resolved": "1.45 J/m²"}, "contact potential": {"bar": "missed, with an error in a change of 0.41 eV, against a bar of 0.30 and 0.82 for predicting no change", "least_change_taken_as_resolved": "0.45 eV"}}}, "warnings": ["TiW is a small ordered cell, which stands for a crystal whose mixed atoms are usually disordered.", "Nothing tests how far the two crystals would react in time, or whether this interface could be grown. Other faces, endings or oxygen contents can give very different values."], "substrate": {"formula": "TiW", "space_group": "Fd-3m", "lattice_lengths_A": [6.341, 6.341, 6.341], "face": "(100)", "cells_in_the_ending": 1, "outer_planes_before_relaxing": "TiW, TiW at 1.6 Å", "on_the_relaxed_bare_face": "each element's outermost atom lies at a depth of 0.0 Å for Ti and 0.2 Å for W", "bare_work_function_eV": 3.84}, "film": {"formula": "Ti3AlN", "space_group": "Pm-3m", "lattice_lengths_A": [4.11, 4.11, 4.11], "face": "(100)", "cells_in_the_ending": 1, "outer_planes_before_relaxing": "TiAl, Ti₂N at 2.1 Å", "on_the_relaxed_bare_face": "each element's outermost atom lies at a depth of 0.0 Å for Al, 0.0 Å for Ti and 2.1 Å for N", "note": "The lattice lengths are the unstrained crystal's, and the bare levels the strained film's.", "bare_work_function_eV": 4.31}, "fit": "5 cells of Ti₃AlN(100) on 4 of TiW(100), with [02-1] along [011], in 80.4 Å² and 139 atoms; the film is strained by −2.4% and −2.4% in the plane and +2.8% along its normal", "values": {"work_of_separation_J_per_m2": 3.24, "shortest_distance_across_A": 2.5, "contact_potential_eV": 0.47}, "standard_errors": {"work_of_separation_J_per_m2": 0.03, "contact_potential_eV": 0.31, "shortest_distance_across_A": 0.2}, "definitions": {"work_of_separation_J_per_m2": "The energy to part the interface into two relaxed slabs, with the film still strained.", "shortest_distance_across_A": "The shortest distance between an atom of the substrate and one of the film.", "contact_potential_eV": "The film's work function less the substrate's, on the bare faces that join.", "standard_errors": "Rough allowances for tied endings, a field in a slab, charge in r²SCAN's bands or a semimetal's gap on the k-mesh. They aren't statistical, and leave out the method's own error."}, "search": ["the learned potential PET-MAD, with D3's dispersion, relaxed 32 placings of 2 pairs of endings, and has a work of separation of 3.69 J/m² for this one", "TiW ends, before relaxing and in one cell of its face, in TiW, TiW at 1.6 Å", "Ti₃AlN ends, before relaxing and in one cell of its face, in TiAl, Ti₂N at 2.1 Å", "TiW's indices are on its ordered cell's axes, and its (100) is the (100) face of its parent bcc"], "other_endings": ["in the same DFT with Ti₃AlN ending in Ti₂N, TiAl at 2.1 Å, which ranks 0.07 J/m² behind: contact potential −0.15 eV and work of separation 3.18 J/m², with a bare work function of 3.69 eV for Ti₃AlN and N–Ti nearest across (its joined cell's furthest atom, of Ti, moved 0.49 Å)", "another pair of endings ties with the first, in this ranking or in the potential's alone, so its values could have come first"], "bonding": "shortest distance across 2.50 Å (Ti–W, the film's atom first); contacts within 1.17 times their covalent radii and 0.7 Å of both atoms' shortest: Ti–W 8.7 per nm² at 2.50–3.20 Å, Ti–Ti 8.7 per nm² at 2.53–3.21 Å, Al–Ti 8.7 per nm² at 2.58–3.23 Å, Al–W 7.5 per nm² at 2.59–3.10 Å", "structure": {"cell_A": [[8.968, 0.0, 0.0], [0.0, 8.968, 0.0], [0.0, 0.0, 38.4]], "symbols": "Ti W Ti W Ti W Ti W Ti W Ti W Ti W Ti W Ti W Ti W Ti W Ti W Ti W Ti W Ti W Ti W Ti W Ti W Ti W Ti W Ti W Ti W Ti W Ti W Ti W Ti W Ti W Ti W Ti W Ti W Ti W Ti W Ti Ti N Ti Al Ti Ti N Ti Al Ti Ti N Ti Al Ti Ti N Ti Al Ti Ti N Ti Al Ti Ti N Ti Al Ti Ti N Ti Al Ti Ti N Ti Al Ti Ti N Ti Al Ti Ti N Ti Al Ti Ti N Ti Al Ti Ti N Ti Al Ti Ti N Ti Al Ti Ti N Ti Al Ti Ti N Ti Al", "substrate_atoms": 64, "positions_from_the_learned_potential_A": [[2.25, 0.0, 7.31], [8.97, 2.24, 7.56], [2.24, 2.24, 8.89], [0.0, 8.97, 8.91], [8.96, 2.24, 10.48], [2.24, 8.97, 10.52], [0.0, 0.0, 12.09], [2.24, 2.24, 12.09], [2.25, 8.96, 13.66], [0.01, 2.25, 13.64], [2.28, 2.24, 15.24], [8.96, 8.94, 15.21], [0.03, 2.32, 16.61], [2.25, 8.95, 16.82], [8.96, 8.96, 18.25], [1.95, 2.1, 18.34], [2.25, 4.48, 7.31], [8.97, 6.73, 7.56], [2.24, 6.72, 8.89], [0.0, 4.48, 8.91], [8.96, 6.73, 10.48], [2.24, 4.48, 10.52], [0.0, 4.48, 12.09], [2.24, 6.73, 12.09], [2.26, 4.48, 13.66], [8.96, 6.73, 13.66], [2.27, 6.7, 15.28], [8.96, 4.55, 15.21], [8.86, 6.77, 16.78], [2.25, 4.43, 16.84], [8.95, 4.88, 18.4], [2.15, 6.66, 18.23], [6.73, 0.0, 7.31], [4.48, 2.24, 7.56], [6.73, 2.24, 8.89], [4.48, 8.97, 8.91], [4.48, 2.24, 10.48], [6.73, 8.97, 10.52], [4.48, 0.0, 12.09], [6.73, 2.24, 12.09], [6.71, 0.0, 13.66], [4.49, 2.24, 13.67], [6.73, 2.26, 15.22], [4.49, 0.0, 15.28], [4.57, 2.23, 16.83], [6.69, 0.05, 16.86], [4.4, 0.26, 18.51], [7.38, 2.36, 18.36], [6.73, 4.48, 7.31], [4.48, 6.73, 7.56], [6.73, 6.72, 8.89], [4.48, 4.48, 8.91], [4.48, 6.73, 10.48], [6.73, 4.48, 10.52], [4.48, 4.48, 12.09], [6.73, 6.73, 12.09], [6.71, 4.5, 13.66], [4.48, 6.72, 13.68], [6.67, 6.75, 15.27], [4.49, 4.46, 15.28], [4.47, 6.66, 16.98], [6.74, 4.52, 16.87], [4.62, 4.02, 18.52], [6.47, 6.74, 18.45], [6.11, 6.28, 30.75], [3.42, 7.18, 30.74], [4.32, 5.38, 31.09], [4.32, 5.39, 28.83], [5.22, 8.08, 28.83], [6.11, 6.28, 26.72], [3.42, 7.18, 26.72], [4.32, 5.39, 26.71], [4.35, 5.35, 24.6], [5.22, 8.07, 24.63], [6.13, 6.25, 22.47], [3.44, 7.18, 22.58], [4.32, 5.38, 22.43], [4.14, 5.77, 20.28], [5.34, 8.07, 20.65], [7.91, 2.7, 30.75], [5.22, 3.59, 30.74], [6.11, 1.8, 31.09], [6.11, 1.8, 28.83], [7.01, 4.49, 28.83], [7.91, 2.69, 26.72], [5.22, 3.59, 26.72], [6.11, 1.8, 26.71], [6.1, 1.84, 24.63], [7.0, 4.49, 24.62], [7.88, 2.74, 22.51], [5.2, 3.6, 22.34], [6.11, 1.82, 22.54], [6.12, 1.66, 20.42], [6.91, 4.51, 20.21], [2.53, 4.49, 30.75], [8.8, 5.38, 30.74], [0.73, 3.59, 31.09], [0.73, 3.59, 28.83], [1.63, 6.28, 28.83], [2.53, 4.49, 26.72], [8.81, 5.39, 26.72], [0.73, 3.59, 26.71], [0.71, 3.6, 24.64], [1.64, 6.28, 24.63], [2.54, 4.47, 22.57], [8.77, 5.37, 22.51], [0.72, 3.6, 22.55], [0.91, 3.58, 20.43], [1.57, 6.22, 20.72], [4.32, 0.9, 30.75], [1.63, 1.8, 30.74], [2.53, 0.0, 31.09], [2.53, 0.01, 28.83], [3.43, 2.69, 28.83], [4.32, 0.9, 26.72], [1.63, 1.8, 26.72], [2.53, 0.0, 26.71], [2.54, 0.02, 24.62], [3.43, 2.69, 24.63], [4.33, 0.88, 22.5], [1.65, 1.81, 22.53], [2.53, 8.96, 22.47], [2.33, 8.81, 20.28], [3.45, 2.53, 20.48], [0.73, 8.08, 30.75], [7.01, 0.0, 30.74], [7.91, 7.18, 31.09], [7.91, 7.18, 28.83], [8.81, 0.9, 28.83], [0.73, 8.07, 26.72], [7.01, 0.01, 26.72], [7.91, 7.18, 26.71], [7.9, 7.15, 24.63], [8.81, 0.91, 24.64], [0.73, 8.09, 22.58], [7.03, 0.03, 22.62], [7.9, 7.19, 22.51], [8.12, 7.23, 20.37], [8.81, 1.03, 20.6]], "relaxed_positions_A": [[2.25, 0.0, 7.31], [8.97, 2.24, 7.56], [2.24, 2.24, 8.89], [0.0, 8.97, 8.91], [8.96, 2.24, 10.48], [2.24, 8.97, 10.52], [0.0, 0.0, 12.09], [2.24, 2.24, 12.09], [2.26, 8.95, 13.64], [0.01, 2.24, 13.62], [2.3, 2.26, 15.23], [8.96, 8.96, 15.22], [0.05, 2.36, 16.7], [2.26, 8.96, 16.81], [9.01, 9.03, 18.26], [2.11, 2.12, 18.3], [2.25, 4.48, 7.31], [8.97, 6.73, 7.56], [2.24, 6.72, 8.89], [0.0, 4.48, 8.91], [8.96, 6.73, 10.48], [2.24, 4.48, 10.52], [0.0, 4.48, 12.09], [2.24, 6.73, 12.09], [2.26, 4.49, 13.64], [8.96, 6.73, 13.64], [2.3, 6.7, 15.29], [8.97, 4.53, 15.21], [8.89, 6.8, 16.78], [2.26, 4.45, 16.86], [8.94, 4.94, 18.4], [2.14, 6.69, 18.2], [6.73, 0.0, 7.31], [4.48, 2.24, 7.56], [6.73, 2.24, 8.89], [4.48, 8.97, 8.91], [4.48, 2.24, 10.48], [6.73, 8.97, 10.52], [4.48, 0.0, 12.09], [6.73, 2.24, 12.09], [6.72, -0.01, 13.65], [4.5, 2.25, 13.64], [6.72, 2.24, 15.23], [4.51, 0.0, 15.29], [4.59, 2.22, 16.84], [6.7, 0.03, 16.88], [4.41, 0.25, 18.49], [7.26, 2.4, 18.34], [6.73, 4.48, 7.31], [4.48, 6.73, 7.56], [6.73, 6.72, 8.89], [4.48, 4.48, 8.91], [4.48, 6.73, 10.48], [6.73, 4.48, 10.52], [4.48, 4.48, 12.09], [6.73, 6.73, 12.09], [6.72, 4.49, 13.65], [4.49, 6.73, 13.66], [6.67, 6.74, 15.29], [4.51, 4.49, 15.27], [4.48, 6.66, 17.0], [6.76, 4.53, 16.82], [4.68, 4.0, 18.49], [6.47, 6.71, 18.42], [6.09, 6.26, 30.8], [3.4, 7.16, 30.8], [4.3, 5.37, 31.14], [4.29, 5.37, 28.88], [5.19, 8.06, 28.88], [6.09, 6.26, 26.78], [3.4, 7.16, 26.78], [4.29, 5.37, 26.76], [4.33, 5.34, 24.63], [5.19, 8.05, 24.65], [6.1, 6.24, 22.49], [3.41, 7.17, 22.58], [4.29, 5.36, 22.45], [4.09, 5.67, 20.3], [5.3, 8.02, 20.62], [7.88, 2.68, 30.8], [5.19, 3.57, 30.8], [6.09, 1.78, 31.14], [6.09, 1.78, 28.88], [6.99, 4.47, 28.88], [7.88, 2.68, 26.78], [5.19, 3.58, 26.78], [6.09, 1.78, 26.76], [6.06, 1.82, 24.65], [6.97, 4.47, 24.64], [7.86, 2.71, 22.54], [5.18, 3.58, 22.42], [6.08, 1.78, 22.53], [6.13, 1.63, 20.43], [6.9, 4.5, 20.24], [2.5, 4.47, 30.8], [8.78, 5.37, 30.8], [0.71, 3.57, 31.14], [0.71, 3.58, 28.88], [1.61, 6.26, 28.88], [2.5, 4.47, 26.78], [8.78, 5.37, 26.78], [0.71, 3.57, 26.76], [0.68, 3.59, 24.65], [1.61, 6.26, 24.65], [2.5, 4.48, 22.57], [8.73, 5.34, 22.52], [0.7, 3.58, 22.51], [0.87, 3.51, 20.39], [1.51, 6.21, 20.67], [4.29, 0.88, 30.8], [1.6, 1.78, 30.8], [2.5, -0.01, 31.14], [2.5, -0.01, 28.88], [3.4, 2.68, 28.88], [4.29, 0.88, 26.78], [1.6, 1.78, 26.78], [2.5, -0.01, 26.76], [2.54, 0.01, 24.64], [3.4, 2.69, 24.64], [4.3, 0.85, 22.52], [1.63, 1.79, 22.57], [2.5, 8.95, 22.48], [2.32, 8.83, 20.31], [3.46, 2.58, 20.52], [0.71, 8.06, 30.8], [6.98, -0.01, 30.8], [7.88, 7.16, 31.14], [7.88, 7.16, 28.88], [8.78, 0.88, 28.88], [0.71, 8.06, 26.78], [6.99, -0.01, 26.78], [7.88, 7.16, 26.76], [7.86, 7.1, 24.65], [8.78, 0.89, 24.67], [0.71, 8.05, 22.62], [7.01, -0.01, 22.63], [7.88, 7.16, 22.51], [8.04, 7.29, 20.38], [8.76, 0.99, 20.65]], "largest_force_eV_per_A": 0.058}, "run_times": ["structure search with the learned potential PET-MAD and D3 (139 atoms): 273 s on 16 vCPUs (AMD EPYC).", "r²SCAN+rVV10 relaxation of a slab in our DFT code, 5 runs (64 to 139 atoms): 59 to 323 s each on 16 vCPUs (AMD EPYC, Intel Xeon).", "r²SCAN+rVV10 single point of a slab in our DFT code, 5 runs (64 to 139 atoms): 30 to 438 s each on 16 vCPUs (AMD EPYC, Intel Xeon)."]}